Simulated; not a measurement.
{"formula": "Ba2RhIr", "space_group": "Amm2", "property": "plasma frequency and Fermi velocity", "method": {"name": "r²SCAN", "program": "The DFT code and BoltzTraP2 26.3.1", "known_error": "In our tests on 28 metals, its plasma frequencies missed the measured ones by 13% in the median and were mostly too high, most of all in the magnets Fe and FeSn, at 1.7 and 2.6 times the measured."}, "notes": ["BoltzTraP2 interpolated the bands from 288 irreducible k-points. The sums over the Fermi surface are at 300 K, without spin–orbit coupling. The plasma frequency is Drude's, unscreened. All electrons are taken to have one mean free path λ, which isn't calculated. Correlations that make electrons heavier are left out."], "caution": "The crystal's structure or ground state is in some doubt; see the notes after the results.", "values": {"plasma_frequency_eV": 2.86, "rms_fermi_velocity_1e5_m_per_s": 4.41, "resistivity_times_mean_free_path_1e-16_ohm_m2": 28.8, "lowest_plasma_frequency_eV": 2.06, "highest_plasma_frequency_eV": 3.88, "resistivity_times_mean_free_path_along_best_axis_1e-16_ohm_m2": 17.9, "resistivity_times_mean_free_path_along_worst_axis_1e-16_ohm_m2": 42.9}, "structure": {"cell": {"a": 4.628, "b": 4.932, "c": 10.747}, "sites": [["Ba", "2a", 0, 0, 0], ["Ba", "2b", 0.5, 0, 0.2937], ["Rh", "2a", 0, 0, 0.6789], ["Ir", "2b", 0.5, 0, 0.6105]], "relaxed_in": "r²SCAN", "starting_structure": "a calculated one from the Alexandria database"}, "ground_state": {"method": "r²SCAN", "program": "dft", "energy_above_hull_meV_per_atom": 33, "magnetic_order": "none"}, "notes_on_the_results": {"notes": ["The plasma frequency is 3.88 eV along a, 2.30 along b and 2.06 along c, with a root mean square of 2.86. On their own k-mesh, these sums have 0.50 states per eV and atom at the Fermi level.", "The resistivity times λ is 17.9 × 10⁻¹⁶ Ω m² along a, 39.9 along b and 42.9 along c, with a harmonic mean of 28.8.", "The remaining notes are on the crystal's structure and ground state.", "Another structure of this formula, one from Alexandria in space group R3m, lies 13 meV per atom below the crystal."]}, "run_times": {"this_property": ["r²SCAN single point with band energies, 3 runs (4 atoms, 420 k-points): from 18 s (bands at 288 k-points) to 54 s (bands at 320 k-points) on 4 vCPUs (Intel Xeon), summing to 1.8 min.", "BoltzTraP2, band interpolation and Boltzmann transport, 2 runs (4 atoms, 3 bands): 3 s (288 irreducible k-points) and 4 s (117 irreducible k-points) on 4 vCPUs (AMD EPYC).", "Together these used 7.8 vCPU-minutes."]}}